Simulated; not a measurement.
{"fragment": "CHCHCHC", "formula": "C4H3", "face": "tetragonal MoSi₂(110)", "about": "Part of a network of reactions for the thermal atomic layer deposition of MoSi2 on itself. The slab was cut from the crystal at rev-vdW-DF2's lattice (a = 3.215, c = 7.867 Å), and is 6.8 Å thick, with its lowest 50% of atoms held and Mo and Si outermost. In rev-vdW-DF2 its surface energy is 8% above that of the lowest face that was tried, (112), at chemical potentials midway between those of the film's equilibria with its two neighbouring solids. In rev-vdW-DF2's tests of this slab with Cl, CO and an adatom, a finer k-mesh than the energies' moved an energy of adsorption by up to 0.005 eV (0.2%), a wider cell (where the site was the same) by 0.007 eV (0.3%), and more held layers by 0.04 eV (2.1%), where the percentages are of those energies' mean size. The film is taken to be this form of the crystal, though it may grow in another, or be amorphous.", "method": "Plane-wave PAW DFT. rev-vdW-DF2 made the structures and vibrations, from starts that learned potentials proposed, and r²SCAN+rVV10, optB88-vdW and RPBE are single points on those structures. optB88-vdW is close kin to rev-vdW-DF2, so their agreement shows little, and RPBE has no dispersion, so it binds large fragments too weakly. A star marks what is adsorbed. Each fragment is alone in its cell on a clean face, where a film that grows is crowded and rough. Energies are electronic, with no zero-point energy unless they say so. The slab is Mo28Si56, with its lowest 42 atoms held, in a cell of 1.25 nm² by 22.5 Å, with a dipole correction. Its k-mesh is 2×2 shifted for structures and 3×3 for energies, which are extrapolated from a Gaussian smearing of 0.2 eV. Each energy had a search for lower electronic states. rev-vdW-DF2's also tested for a magnet, and the other methods have spin only where it found one. Free molecules and solids were relaxed in rev-vdW-DF2 too, in cells and meshes of their own, and each method has one cutoff for them and the slab. Atoms count as bonded within 1.22 times the sum of their covalent radii plus 0.1 Å, and hollows of different stacking aren't told apart. Wavenumbers are with the slab held still, so by the reduced mass the stretch of a bond to one of its atoms is too low, by up to about half where that atom is much the lighter.", "search": "The learned potential PET-MAD relaxed 112 starts, which were made by docking it at random sites. It then tried 64 changes to the lowest. Another learned potential relaxed 144 more starts. DFT relaxed 5 of the proposed structures.", "known_errors": ["Against 9 binding energies of H, O and small molecules on Ru, Rh and Ir, derived from measurements, the mean absolute error was 0.33 eV (29% of the mean size) in rev-vdW-DF2, 0.49 (43%) in r²SCAN+rVV10, 0.33 (29%) in optB88-vdW and 0.29 (25%) in RPBE. In rev-vdW-DF2, all of them were too strong. RPBE's error is mostly that of NH₃ and two alkanes, which it binds too weakly or not at all. In rev-vdW-DF2, 7 differences between them of over 0.2 eV (0.61 on average) were 25% off, and 100% had the right sign. So rev-vdW-DF2 missed our pass mark (0.2 eV and 25%, with differences under 50% off and 85% right in sign). Trends between faces are barely tested. No measured case had a halogen, a precursor or a large ligand, or was on Mo or a compound.", "A random 75 early fragments were searched again, about three times as hard and from another seed. In rev-vdW-DF2 that found a state over 0.1 eV lower (3% of a mean formation energy) in 6 of them, by at most 0.8 eV. The larger ones among them had had about 50 to 65 starts on PET-MAD, where later ones have 112."], "first_starts_that_became_something_else_on_PET-MAD": {"CHCHCCH*": 3, "cyclo[CH(C)CHCH]*": 1, "cyclo[CCHCHCH]*": 1}, "formation_energy_eV": {"reaction": "4 CH4(g) → CHCHCHC* + 6.5 H2(g)", "rev-vdW-DF2": 3.82, "r²SCAN+rVV10": 4.27, "optB88-vdW": 3.85, "RPBE": 5.29, "range": "1.47 eV, 34% of their mean size (0.45 eV without RPBE)", "signs": "agree"}, "in_rev-vdW-DF2": {"bonded": "C to 2 Mo and 2 Si; C to 1 Mo (×2); C to 1 Mo and 1 Si", "bonds_to_the_slab_Å": {"C1–Si(s)": [1.84, 1.89], "C1–Mo(s)": [2.39, 2.48], "C2–Mo(s)": [2.39], "C4–Mo(s)": [2.4], "C6–Si(s)": [1.89], "C6–Mo(s)": [2.37]}, "own_bonds_Å": {"C1–C2": 1.45, "C2–H3": 1.1, "C2–C4": 1.41, "C4–H5": 1.09, "C4–C6": 1.42, "C6–H7": 1.1}, "bader_charge_e": -2.54, "bader_charges_e": {"C1": -1.62, "C2": -0.09, "H3": 0.04, "C4": -0.09, "H5": 0.05, "C6": -0.86, "H7": 0.02}, "work_function_eV": {"clean": 4.45, "with_it": 4.21}, "d_band_centre_of_the_bonded_atoms_when_clean_eV": -0.11, "largest_move_of_a_slab_atom_Å": 0.32, "wavenumbers_cm-1": "197 240 283 370 413 481 499 632 771 778 857 925 1012 1148 1208 1262 1379 1429 2930 3010 3042", "poses_and_their_eV_above_it_on_the_structures_mesh": [["C to 2 Mo and 2 Si; C to 1 Mo (×2); C to 1 Mo and 1 Si", 0.0], ["C to 2 Mo and 2 Si; C to 1 Mo; C to 1 Mo and 1 Si", 0.09]], "structure_Å": "C1 0.00 0.00 0.91; C2 0.73 0.58 2.01; H3 0.29 1.42 2.56; C4 2.05 0.22 2.37; H5 2.50 0.80 3.18; C6 2.91 -0.67 1.67; H7 3.93 -0.64 2.09; Si(s) -0.59 1.48 -0.10; Si(s) 0.35 -1.54 -0.02; Mo(s) -2.15 -0.73 -0.08; Mo(s) 2.07 0.84 0.05; Si(s) 2.90 -1.89 0.23"}, "run_times": ["a search for a fragment's poses with the learned potential PET-MAD (91 atoms): 650 s on 16 vCPUs (AMD EPYC).", "relaxations with a learned potential, and not DFT (91 atoms): 21 s on one shared H100.", "rev-vdW-DF2 relaxation of a slab, 6 runs (84 to 91 atoms): 23 to 263 s each on 16 vCPUs (AMD EPYC, Intel Xeon).", "rev-vdW-DF2 single point on a slab, with a search for lower electronic states, 4 runs (84 to 91 atoms): 35 to 324 s each on 16 vCPUs (AMD EPYC, Intel Xeon).", "r²SCAN+rVV10 single point on a slab, with a search for lower electronic states, 2 runs (84 to 91 atoms): 139 to 251 s each on 16 vCPUs (AMD EPYC, Intel Xeon).", "optB88-vdW single point on a slab, with a search for lower electronic states, 2 runs (84 to 91 atoms): 43 to 63 s each on 16 vCPUs (AMD EPYC, Intel Xeon).", "RPBE single point on a slab, with a search for lower electronic states, 2 runs (84 to 91 atoms): 57 to 101 s each on 16 vCPUs (Intel Xeon).", "rev-vdW-DF2 force constants of an adsorbate by finite differences in the DFT code, 2 runs (91 atoms): 430 to 439 s each on 16 vCPUs (AMD EPYC, Intel Xeon)."]}